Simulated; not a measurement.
{"formula": "C28H22Cd3O20P4", "space_group": "P-1", "property": "one free layer's structure and bands, and the energy to peel it off the crystal", "method": {"name": "r²SCAN+rVV10, with HSE06 for the gap that is marked so", "program": "dft", "known_error": "In our tests its exfoliation energies lay within the wide scatter of measurements for three crystals and 35% under the one measurement for a fourth, the gaps of 11 monolayers were on average a fifth narrower than tunnelling spectra give on a substrate (which itself narrows them), and the ionisation energies of three dichalcogenides were within 0.15 eV of the usual values on a substrate, so that with the narrow gaps their affinities came out 0.4 to 0.6 eV too large, while wide-gap BN's ionisation energy was 1.5 eV too small. Those tests were all without HSE06."}, "notes": ["The layers touch through hydrogen atoms and may be held by hydrogen bonds, which hold none of the crystals in our tests.", "Here k is in the reciprocal vectors of the layer's cell.", "The layer's values leave out spin–orbit coupling.", "The shortest contact between the crystal's layers is H–O.", "The layer was relaxed with about 14 Å of vacuum between its images, keeping its symmetry, and wasn't tested for distortions or unstable vibrations. Its cell is converged to about 0.3% by its stress, with any steps made between relaxations in fixed cells.", "The space group and the ground state are the bulk crystal's, as are the sizes of the errors in the later notes, though their warnings about the method hold for the layer too.", "The remaining notes are on the crystal's structure and ground state.", "The gap in r²SCAN+rVV10 is typically 20 to 30% too narrow, by our tests."], "caution": "Some of these results are doubtful; see the notes after them.", "structure": {"free_layer": {"layer_group_in_its_standard_setting": "p-1", "cell": {"a": 5.614, "b": 7.872, "gamma": 99.38}, "columns": ["element", "x", "y", "height_Å"], "atoms": [["Cd", 0.6013, 0.3056, -0.346], ["Cd", 0.0, 0.0, 0.0], ["Cd", 0.3987, 0.6944, 0.346], ["H", 0.5787, 0.7591, -9.432], ["H", 0.424, 0.1575, -8.851], ["H", 0.2731, 0.8772, -6.769], ["H", 0.5441, 0.3871, -6.072], ["H", 0.8014, 0.1489, -6.048], ["H", 0.9168, 0.6991, -5.495], ["H", 0.1961, 0.962, -4.443], ["H", 0.5112, 0.4724, -3.702], ["H", 0.7662, 0.2339, -3.67], ["H", 0.8402, 0.784, -3.155], ["H", 0.0333, 0.6706, -1.712], ["H", 0.9667, 0.3294, 1.712], ["H", 0.1598, 0.216, 3.155], ["H", 0.2338, 0.7661, 3.67], ["H", 0.4888, 0.5276, 3.702], ["H", 0.8039, 0.038, 4.443], ["H", 0.0832, 0.3009, 5.495], ["H", 0.1986, 0.8511, 6.048], ["H", 0.4559, 0.6129, 6.072], ["H", 0.7269, 0.1227, 6.769], ["H", 0.576, 0.8425, 8.851], ["H", 0.4213, 0.2409, 9.432], ["C", 0.6638, 0.7393, -7.648], ["C", 0.1946, 0.1876, -7.544], ["C", 0.6032, 0.7867, -6.27], ["C", 0.1747, 0.2611, -6.192], ["C", 0.398, 0.8589, -5.977], ["C", 0.3742, 0.3553, -5.546], ["C", 0.9542, 0.2213, -5.525], ["C", 0.7606, 0.7577, -5.249], ["C", 0.3537, 0.9039, -4.669], ["C", 0.3556, 0.4034, -4.221], ["C", 0.9355, 0.2693, -4.201], ["C", 0.7165, 0.8036, -3.946], ["C", 0.5123, 0.8763, -3.644], ["C", 0.138, 0.3583, -3.541], ["C", 0.862, 0.6417, 3.541], ["C", 0.4877, 0.1237, 3.644], ["C", 0.2835, 0.1964, 3.946], ["C", 0.0645, 0.7307, 4.201], ["C", 0.6444, 0.5966, 4.221], ["C", 0.6463, 0.0961, 4.669], ["C", 0.2394, 0.2424, 5.249], ["C", 0.0458, 0.7787, 5.525], ["C", 0.6258, 0.6447, 5.546], ["C", 0.602, 0.1411, 5.977], ["C", 0.8253, 0.7389, 6.192], ["C", 0.3968, 0.2133, 6.27], ["C", 0.8054, 0.8124, 7.544], ["C", 0.3362, 0.2607, 7.648], ["P", 0.4588, 0.9445, -1.97], ["P", 0.1103, 0.4083, -1.812], ["P", 0.8898, 0.5917, 1.812], ["P", 0.5412, 0.0555, 1.97], ["O", 0.5237, 0.7976, -8.585], ["O", 0.0312, 0.0985, -8.131], ["O", 0.4208, 0.223, -8.034], ["O", 0.8211, 0.6572, -7.926], ["O", 0.466, 0.1375, -2.012], ["O", 0.9402, 0.5501, -1.715], ["O", 0.2066, 0.8524, -1.499], ["O", 0.3552, 0.4829, -1.216], ["O", 0.9703, 0.2544, -1.088], ["O", 0.6477, 0.884, -1.038], ["O", 0.3523, 0.116, 1.038], ["O", 0.0297, 0.7456, 1.088], ["O", 0.6449, 0.5171, 1.216], ["O", 0.7934, 0.1476, 1.499], ["O", 0.0598, 0.4499, 1.715], ["O", 0.534, 0.8625, 2.012], ["O", 0.1789, 0.3428, 7.926], ["O", 0.5792, 0.777, 8.034], ["O", 0.9688, 0.9015, 8.131], ["O", 0.4763, 0.2024, 8.585]], "relaxed_in": "r²SCAN+rVV10"}, "bulk_crystal": {"cell": {"a": 5.613, "b": 7.848, "c": 18.544, "alpha": 92.81, "beta": 96.71, "gamma": 99.06}, "sites": [["Cd", "1a", 0, 0, 0], ["Cd", "2i", 0.4092, 0.6991, 0.0183], ["H", "2i", 0.0072, 0.3433, 0.0931], ["H", "2i", 0.0944, 0.913, 0.7545], ["H", "2i", 0.1175, 0.7873, 0.6308], ["H", "2i", 0.1807, 0.0987, 0.5082], ["H", "2i", 0.2018, 0.3641, 0.2938], ["H", "2i", 0.2232, 0.2367, 0.1698], ["H", "2i", 0.3206, 0.8002, 0.1964], ["H", "2i", 0.3454, 0.9115, 0.3254], ["H", "2i", 0.3233, 0.5643, 0.4923], ["H", "2i", 0.3925, 0.3264, 0.6689], ["H", "2i", 0.4208, 0.4363, 0.798], ["C", "2i", 0.0084, 0.1188, 0.5904], ["C", "2i", 0.0215, 0.2016, 0.6645], ["C", "2i", 0.0526, 0.3252, 0.8084], ["C", "2i", 0.1656, 0.7708, 0.2262], ["C", "2i", 0.1805, 0.8329, 0.298], ["C", "2i", 0.2367, 0.3015, 0.6984], ["C", "2i", 0.2525, 0.3627, 0.7706], ["C", "2i", 0.2487, 0.852, 0.7442], ["C", "2i", 0.2623, 0.7836, 0.6745], ["C", "2i", 0.3537, 0.3016, 0.2826], ["C", "2i", 0.3674, 0.2325, 0.2133], ["C", "2i", 0.4317, 0.8419, 0.8011], ["C", "2i", 0.461, 0.705, 0.6612], ["C", "2i", 0.4793, 0.6211, 0.589], ["P", "2i", 0.0673, 0.3928, 0.9023], ["P", "2i", 0.4133, 0.928, 0.8917], ["O", "2i", 0.0547, 0.754, 0.0577], ["O", "2i", 0.1003, 0.4635, 0.0925], ["O", "2i", 0.1654, -0.007, 0.4347], ["O", "2i", 0.1718, 0.8407, 0.9171], ["O", "2i", 0.1966, 0.1692, 0.5566], ["O", "2i", 0.3012, 0.6327, 0.5381], ["O", "2i", 0.3262, 0.4723, 0.9341], ["O", "2i", 0.35, 0.4558, 0.4201], ["O", "2i", 0.3768, 0.1238, 0.0568], ["O", "2i", 0.4195, 0.1212, 0.8895]], "relaxed_in": "r²SCAN+rVV10", "starting_structure": "a measured one from the Crystallography Open Database"}}, "values": {"exfoliation_energy_meV_per_Å2": 44.8, "exfoliation_energy_meV_per_atom": 25, "exfoliation_energy_without_relaxing_the_layer_meV_per_Å2": 56.1, "layer_band_gap_eV": 3.81, "layer_gap_is_direct": null, "layer_least_direct_gap_eV": 3.83, "layer_least_direct_gap_at": "k = (0.5, 0)", "layer_band_gap_hse06_eV": 4.58, "layer_ionisation_energy_eV": 6.34, "layer_electron_affinity_eV": 2.52, "layer_magnetic_order": "none", "layer_thickness_between_outermost_nuclei_Å": 18.86, "layer_strain_when_freed_percent": {"least": -0.2, "greatest": 0.4}, "layer_spacing_in_the_crystal_Å": 18.37, "shortest_contact_between_layers_Å": 1.55}, "ground_state": {"method": "r²SCAN+rVV10", "program": "dft", "energy_above_hull_meV_per_atom": 165, "magnetic_order": "none"}, "notes_on_the_results": {"notes": ["The layer changes its shape when it's freed, with atoms moving by up to 0.9 Å.", "The layer's gap comes out indirect, with its valence top at k = (0.5, −0.5) and its conduction bottom at k = (0.5, 0), but by under 0.1 eV, too little for the method to settle.", "In HSE06, by the DFT code, at the same positions and without spin–orbit coupling, the layer's gap is 4.58 eV, direct or nearly so. The crystal's gap in HSE06 is 4.49 eV."]}, "run_times": {"this_property": ["r²SCAN+rVV10 single point, 18 runs (77 atoms): from 12 s to 78 s (both of those: 24 k-points) on 16 vCPUs (Intel Xeon), summing to 7.5 min.", "r²SCAN+rVV10 relaxation in a fixed cell, 8 runs (77 atoms): from 38 s (24 k-points, 10 steps) to 2.2 min (12 k-points, cell with vacuum, 17 steps) on 16 vCPUs (Intel Xeon), summing to 9.4 min.", "r²SCAN+rVV10 single point with band energies, 2 runs (77 atoms, 12 k-points, cell with vacuum): 59 s (bands at 46 k-points) and 71 s (bands at 50 k-points) on 16 vCPUs (Intel Xeon).", "HSE06 single point with band energies, 2 runs (77 atoms): 27 s (12 k-points, bands at 2 k-points) and 50 s (9 k-points, bands at 5 k-points, cell with vacuum) on 32 vCPUs (AMD EPYC).", "Together these used 5.8 vCPU-hours."]}}